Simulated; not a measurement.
{"step": "Br2* → 2 Br*", "face": "tetragonal WSi₂(112)", "about": "Part of a network of reactions for the thermal atomic layer deposition of WSi2 on itself. The slab was cut from the crystal at rev-vdW-DF2's lattice (a = 3.226, c = 7.858 Å), and is 8.4 Å thick, with its lowest 57% of atoms held and Si outermost. In rev-vdW-DF2 it had the lowest surface energy of 19 endings of 9 low-index faces that aren't polar, each in its smallest cell, at chemical potentials midway between those of the film's equilibria with its two neighbouring solids. In rev-vdW-DF2's tests of this slab with Cl, CO and an adatom, a finer k-mesh than the energies' moved an energy of adsorption by up to 0.005 eV (0.3%), a wider cell (where the site was the same) by 0.04 eV (2.4%), and more held layers by 0.09 eV (5.5%), where the percentages are of those energies' mean size. Its outer atoms shift off their symmetric places, in patterns that lie within 0.02 eV a cell of one another. The film is taken to be this form of the crystal, though it may grow in another, or be amorphous.", "method": "Plane-wave PAW DFT in our DFT code. rev-vdW-DF2 made the structures and vibrations, from starts that learned potentials proposed, and r²SCAN+rVV10, optB88-vdW and RPBE are single points on those structures. optB88-vdW is close kin to rev-vdW-DF2, so their agreement shows little, and RPBE has no dispersion, so it binds large fragments too weakly. A star marks what is adsorbed. Each fragment is alone in its cell on a clean face, where a film that grows is crowded and rough. Energies are electronic, with no zero-point energy unless they say so. The slab is W24Si60, with its lowest 48 atoms held, in a cell of 1.24 nm² by 27.5 Å, with a dipole correction. Its k-mesh is 2×2 shifted for structures and 3×3 for energies, which are extrapolated from a Gaussian smearing of 0.2 eV. Each energy had a search for lower electronic states. rev-vdW-DF2's also tested for a magnet, and the other methods have spin only where it found one. Wavenumbers are with the slab held still, so by the reduced mass the stretch of a bond to one of its atoms is too low, by up to about half where that atom is much the lighter. Reactants and products are each at their lowest found, and apart, from runs that aren't among those timed here. Free molecules and solids were relaxed in rev-vdW-DF2 too, in cells and meshes of their own, and each method has one cutoff for them and the slab. Atoms count as bonded within 1.22 times the sum of their covalent radii plus 0.1 Å, and hollows of different stacking aren't told apart.", "search": "The learned potential PET-MAD began 18 scans and 40 guesses with the bonds half made, and refined the lowest, which it also tried at 24 other places. Another learned potential climbed from 32 copies of the lowest tops. DFT tried 3 of the lowest paths, and a lower one may exist. Moves between sites and conformers are taken to be faster than the step. One calculator jumped between all these structures, which is the likely cause of any warning on its trajectory's energy.", "known_errors": ["Against 15 barriers of small molecules on Ru, Rh, Ir and NiAl, derived from measurements (three are those of functionals that match molecular beams, one of them RPBE), the mean absolute error was 0.41 eV (46% of the mean size) in rev-vdW-DF2, 0.50 (55%) in r²SCAN+rVV10, 0.35 (39%) in optB88-vdW and 0.16 (18%) in RPBE. On average rev-vdW-DF2 put the 7 from the gas 0.56 eV (77%) too low, the 5 splittings on the surface 0.29 eV (31%) too low and the 3 recombinations 0.28 eV (22%) too high. In rev-vdW-DF2, 29 differences between them of over 0.2 eV (0.87 on average) were 58% off, and 86% had the right sign. So rev-vdW-DF2 missed our pass mark (0.2 eV and 25%, with differences under 50% off and 85% right in sign). RPBE met it. Trends between faces are barely tested. No measured case had a halogen, a precursor or a large ligand, or was on Mo or a silicide.", "A random 162 steps were searched again on PET-MAD alone, about three times as hard and from another seed. In rev-vdW-DF2 its top was over 0.1 eV lower (about 14% of a typical barrier) in 24, and that much higher in 11. Only 10 of the lower ones were converged saddles that lead to the products, and those were at most 0.5 eV lower.", "As a test of the program alone, VASP made r²SCAN+rVV10 single points on the same structures for 1099 steps of smaller fragments without spin. Its barriers differed from our DFT code's by a mean 0.004 eV (0.6% of their mean size), and by at most 0.03."], "outcome": "On the lowest proposed path DFT found no saddle, and its start relaxed straight to the products. The top is no stationary point: DFT relaxed it with its reacting coordinates held where PET-MAD's path was highest, and with springs on any other bond within the adsorbate that was about to part. Its distances from the slab were held too, as a first relaxation slid away from that point or was otherwise unsound.", "top_above_the_free_molecule_eV": {"rev-vdW-DF2": -1.33, "r²SCAN+rVV10": -1.43, "optB88-vdW": -1.4, "RPBE": -0.94, "range": "0.49 eV, 38% of their mean size (0.10 eV without RPBE)", "signs": "agree"}, "rates": {"about": "By transition-state theory, at kT/h over the highest in free energy of the top and the two sides, with no tunnelling, diffusion or count of equivalent paths. Where two fragments meet, a constant is per site, and is to be multiplied by both coverages. The adsorbate's atoms vibrate harmonically on a rigid slab, with imaginary modes and those under 50 cm⁻¹ raised to that, which understates the entropy of what is loosely bound.", "°C": [200, 300, 400], "backward": {"rev-vdW-DF2_zero_point_change_to_the_top_eV": -0.01, "rev-vdW-DF2_prefactor_over_the_top_at_300_°C_per_s": "2.6e+12", "log10_rate_constant_per_s": {"rev-vdW-DF2": [-16.9, -11.7, -8.1], "r²SCAN+rVV10": [-20.2, -14.5, -10.5], "optB88-vdW": [-16.7, -11.6, -8.0], "RPBE": [-16.0, -11.0, -7.5], "range": [4.2, 3.5, 3.0], "range_without_RPBE": [3.5, 2.9, 2.5]}}}, "in_rev-vdW-DF2": {"apart": {"Br*": "Br to 1 Si"}, "along_the_path": {"top": {"eV_against_the_top_on_the_structures_mesh": 0.0, "parting_Br1–Br2_Å": 2.78, "bonded": "Br to 1 Si"}, "after": {"eV_against_the_top_on_the_structures_mesh": -2.68, "parting_Br1–Br2_Å": 4.53, "bonded": "Br to 1 Si (×2)"}}, "at_the_top": {"bonds_to_the_slab_Å": {"Br1–Si(s)": [2.31]}, "own_bonds_Å": {"Br1–Br2": 2.78}, "bader_charge_e": -0.79, "bader_charges_e": {"Br1": -0.41, "Br2": -0.38}, "work_function_eV": {"clean": 4.63, "with_it": 6.19}, "largest_move_of_a_slab_atom_Å": 0.07, "wavenumbers_cm-1": "27i 11i 3i 55 93 161", "structure_Å": "Br1 0.00 0.00 2.11; Br2 -0.57 1.47 4.39; Si(s) -0.12 -1.02 0.04"}}, "notes": ["Br2* has no energy, as it relaxed to 2 Br*.", "No barrier was sought between the gas and its adsorbed state."], "run_times": ["a search for a fragment's poses with the learned potential PET-MAD (86 atoms): 230 s on 16 vCPUs (AMD EPYC).", "a search for a step's saddles with the learned potential PET-MAD (86 atoms): 955 s on 16 vCPUs (AMD EPYC).", "rev-vdW-DF2 search for a saddle and its ends in our DFT code, with the learned potential PET-MAD choosing the steps, 3 runs (86 atoms): 201 to 1,100 s each on 16 vCPUs (AMD EPYC).", "rev-vdW-DF2 relaxation of a slab in our DFT code (84 atoms): 26 s on 16 vCPUs (AMD EPYC).", "rev-vdW-DF2 single point on a slab in our DFT code, with a search for lower electronic states, 3 runs (84 to 86 atoms): 15 to 298 s each on 16 vCPUs (AMD EPYC).", "r²SCAN+rVV10 single point on a slab in our DFT code, with a search for lower electronic states, 2 runs (84 to 86 atoms): 90 to 198 s each on 16 vCPUs (AMD EPYC, Intel Xeon).", "optB88-vdW single point on a slab in our DFT code, with a search for lower electronic states, 2 runs (84 to 86 atoms): 30 to 42 s each on 16 vCPUs (AMD EPYC).", "RPBE single point on a slab in our DFT code, with a search for lower electronic states, 2 runs (84 to 86 atoms): 39 to 85 s each on 16 vCPUs (Intel Xeon).", "searches for saddles and their ends with a learned potential, and not DFT (86 atoms): 47 s on one shared H100.", "rev-vdW-DF2 relaxation of a held top in our DFT code, with the learned potential PET-MAD choosing the steps, 2 runs (86 atoms): 62 to 182 s each on 16 vCPUs (AMD EPYC, Intel Xeon).", "rev-vdW-DF2 force constants of an adsorbate by finite differences in our DFT code (86 atoms): 232 s on 16 vCPUs (Intel Xeon)."]}